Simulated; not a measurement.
{"formula": "NaLuS2", "space_group": "R-3m", "property": "surface energy and band edges", "of": {"face": "(0 0 0 1)", "termination": "half a plane of Na, with S at 1.82 Å beneath it as cut"}, "method": {"name": "r²SCAN on a slab, with HSE06 for the band edges that are marked so", "program": "dft", "known_error": "In our tests on ten faces, ionisation energies were on average 0.4 eV off in HSE06 and 0.8 in r²SCAN, and up to 1.1 and 1.7 too low (MgO), and seven faces' affinities 0.3 and 0.4 eV off on average, and up to 0.9 and 1.2; the surface energy is untested."}, "notes": ["The cut leaves half of one plane on each side, and a face that ends in a whole plane can have very different values.", "The cut breaks 22.9 Na–S (2.89 Å) bonds per nm², for the two new faces together.", "The slab is bare and stoichiometric. A learned potential (PET-OMat) chose its cut and starting positions, from which r²SCAN relaxed it, with its middle held. A reconstruction may have been missed.", "The remaining notes are on the crystal's structure and ground state.", "The gap in r²SCAN is typically 20 to 30% too narrow, by our tests."], "values": {"surface_energy_J_per_m2": 0.62, "ionisation_energy_eV": 3.09, "electron_affinity_eV": 0.42, "ionisation_energy_hse06_eV": 3.5, "electron_affinity_hse06_eV": 0.22, "tensile_surface_stress_averaged_over_directions_N_per_m": -0.5, "outer_atoms_move_out_from_slab_middle_A": {"Na": -0.42}}, "structure": {"cell": {"a": 3.886, "c": 19.825}, "sites": [["Na", "3a", 0, 0, 0], ["Lu", "3b", 0, 0, 0.5], ["S", "6c", 0, 0, 0.2414]], "relaxed_in": "r²SCAN", "starting_structure": "a measured one from the Crystallography Open Database", "slab": {"atoms": 24, "thickness_A": 19.8, "surface_cell": {"a": 3.89, "b": 6.73, "gamma": 90.0}}}, "ground_state": {"method": "r²SCAN", "program": "dft", "energy_above_hull_meV_per_atom": 0, "magnetic_order": "none"}, "run_times": {"this_property": ["The learned potential PET-OMat, first guess at the structure, which DFT may not use (4 atoms): 6 s on 4 vCPUs (AMD EPYC).", "The learned potential PET-OMat, screening and relaxations of candidate slabs, 3 runs (at most 128 atoms): from 20 s (1 face) to 2.4 min (13 faces) on 16 vCPUs, summing to 3.3 min.", "r²SCAN relaxation in a fixed cell, 6 runs (cell with vacuum): from 7 s (24 atoms, 15 k-points, 4 steps) to 43 s (40 atoms, 9 k-points, 5 steps) on 16 vCPUs, summing to 2.4 min.", "r²SCAN single point, 8 runs: from 10 s (4 atoms, 162 k-points) to 51 s (24 atoms, 18 k-points, cell with vacuum) on 4 vCPUs (Intel Xeon), summing to 3.6 min.", "r²SCAN single point, 4 runs (cell with vacuum): from 14 s (40 atoms, 4 k-points) to 26 s (40 atoms, 9 k-points) on 16 vCPUs, summing to 74 s.", "r²SCAN single point with band energies, 3 runs (cell with vacuum): from 25 s (24 atoms, 18 k-points, bands at 26 k-points) to 86 s (56 atoms, 9 k-points, bands at 20 k-points) on 16 vCPUs (Intel Xeon), summing to 2.5 min.", "r²SCAN single point with band energies (4 atoms, 108 k-points, bands at 1 k-point): 6 s on 4 vCPUs (Intel Xeon).", "HSE06 single point, 4 runs: from 12 s (4 atoms, 108 k-points) to 90 s (40 atoms, 4 k-points, cell with vacuum) on 16 vCPUs (Intel Xeon), summing to 3.2 min.", "Together these used 3.6 vCPU-hours.", "These runs were for 3 cuts of its faces together."]}}